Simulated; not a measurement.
{"material": "amorphous SiO₂/largely crystalline HfO₂ with an oxide layer of 75% Ce and 25% Tc", "family": "dipole layers between amorphous silica and largely crystalline hafnia", "design": {"dopant": "Ce", "codopant": "Tc", "share": 25}, "added_cations_1e14_per_cm2": {"Ce": 5.44, "Tc": 1.81}, "method": "Learned potentials made this structure. NEP89 quenched the two films, and PET-MAD relaxed them, and then, with every mass set to 25 u, melted the middle of the stack at 5000 K, held it at 3200 K for 4.5 ps, cooled it to 1400 K in 9 ps and then to 100 K, and relaxed it. r²SCAN at 500 eV (PAW, Γ point, dipole correction) then relaxed it for up to 12 steps, towards 0.12 eV/Å. Atoms tagged 0 stayed where the potentials put them, and those tagged 2 moved as one body. The undoped stacks' and crystalline oxides' values were calculated beforehand in the DFT code, with the same PAW files. A threshold shift is the vacuum step of a blank, which is the same stack with a layer of HfO₂, less this stack's. In trials with Tc alone, no chain of bonds joined the silica to the hafnia in 8 of 11 cells. The shift of such a cell is that of two separate faces with the oxide between them, and not of a bonded gate stack.", "check_against_measurements": "This method missed its check: for six elements, differences between mean shifts were 0.32 V off, where 0.25 was allowed and predicting no change gives 0.44. That supports a large change's direction, and not its size. The other quantities are unchecked. No measured shift was compared for Ce. No measured shift was compared for Tc.", "limits": "There is no silicon channel, gate metal or fixed charge, and the layer was put at the interface by hand. The potentials have no explicit long-range electrostatics. PET-MAD's energies favour large dipoles more than r²SCAN's do, so it probably exaggerates differences between layers. The slab's free faces can set its gap. The melt's height is fixed by an assumed volume for each oxide, which the added thickness mostly repeats.", "note": "This is one small glass. Its step scatters from glass to glass by 0.6 to 1.2 V, depending on the layer, so only the mean of many is a prediction. A state's shares are as the DFT code divides it among the atoms, and another division would give other shares.", "zero_of_the_shifts": "The blank only adds HfO₂ to HfO₂, which should shift nothing, yet its vacuum step lies 0.26 ± 0.05 V from that of the stack with no layer, for an unknown cause. So the zero of these shifts is unsure by about that much, and those from the blank were mostly more negative than the measured ones.", "threshold_shift_of_all_cells_V": {"mean": -0.52, "standard_error": 0.061, "cells": 114, "mean_from_the_stack_with_no_layer": -0.253}, "r2SCAN": {"vacuum_step_hafnia_less_silica_eV": -1.594, "slab_gap_eV": 1.62, "highest_filled_state_shares": {"Si": 0.0, "O": 0.93, "Hf": 0.05, "Ce": 0.02, "Tc": 0.0}, "lowest_empty_state_shares": {"Si": 0.0, "O": 0.22, "Hf": 0.0, "Ce": 0.55, "Tc": 0.23}, "threshold_shift_V": -0.808, "largest_force_left_eV_per_angstrom": 0.175, "dopants": {"Ce": {"effective_coordination_number": 4.93, "oxygen_bond_angstrom": 2.217, "share_of_its_oxygens_on_Si": 0.32, "share_of_its_oxygens_on_Hf": 0.64}, "Tc": {"effective_coordination_number": 4.08, "oxygen_bond_angstrom": 1.737, "share_of_its_oxygens_on_Si": 0.0, "share_of_its_oxygens_on_Hf": 0.5}}, "Si_O_Si_bridges": 41, "oxygens_on_one_Si": 14, "O_O_bonds": 0}, "structure_from_the_learned_potentials": {"cell_angstrom": [10.5, 10.5, 30.0], "elements": "Si O O O O O Si Si Si O O Si O O O O Si O Si O O Si Si O O O Si O O Si O O Si Si O Si O Si O O Si Si Si O O O O O Si O O O O O O O O O Si O O O Si O Si O Si O O O Si O Hf Hf Hf O O O O O O O O O O O O Hf Hf Hf O O Hf Hf Hf O Hf Hf O Hf Hf O O O O O Hf O O O Hf Hf O Hf O O O Hf O Hf O O O O O O O O Hf O O O O O O Hf Hf Hf O Hf O O O O O O O O O Ce O Tc Ce O O O Ce O O O Tc O O O Ce O O O Ce O Ce", "tags": "111000101110100101011000000101000111100011001001010100101011011010010101222211222112211111121122212121211122111121112212211112222212212122211122111111111111111111111111111", "positions_angstrom": [[9.51, 5.496, 11.234], [8.971, 5.429, 9.725], [3.44, 7.812, 9.713], [1.648, 9.165, 5.471], [3.771, 7.743, 5.093], [7.476, 1.032, 5.734], [7.78, 2.975, 11.744], [8.667, 5.42, 8.147], [4.022, 6.21, 15.5], [4.507, 2.578, 11.035], [7.093, 3.275, 10.282], [5.131, 8.196, 5.88], [8.734, 1.711, 12.039], [7.151, 5.95, 8.027], [3.136, 3.356, 7.036], [5.06, 6.922, 11.651], [9.757, 3.975, 6.125], [0.648, 5.545, 11.193], [4.71, 3.02, 7.008], [4.414, 9.432, 11.679], [1.946, 4.239, 9.284], [0.182, 9.459, 6.087], [2.316, 7.725, 5.789], [6.136, 0.165, 7.756], [9.752, 8.157, 5.75], [8.655, 4.036, 7.313], [6.038, 0.501, 6.197], [10.396, 8.806, 11.648], [9.465, 2.635, 5.32], [1.86, 4.456, 10.913], [4.958, 1.707, 6.07], [1.26, 6.576, 5.37], [10.224, 6.617, 5.935], [3.407, 9.327, 10.356], [3.43, 7.67, 15.999], [5.72, 2.453, 9.976], [6.443, 0.423, 13.551], [5.891, 5.716, 7.038], [1.317, 1.88, 8.338], [0.708, 3.971, 6.842], [5.724, 10.202, 9.232], [3.718, 6.359, 12.416], [0.189, 0.71, 8.497], [9.818, 6.382, 7.506], [6.835, 8.575, 12.61], [0.458, 9.828, 7.663], [9.933, 0.17, 5.371], [6.238, 0.903, 10.203], [9.016, 1.282, 6.088], [2.188, 4.456, 20.968], [6.062, 6.858, 5.864], [10.308, 0.456, 10.026], [9.345, 1.273, 7.708], [4.539, 5.926, 7.93], [9.031, 4.066, 11.909], [2.402, 7.455, 7.4], [8.714, 9.614, 14.15], [9.585, 5.311, 5.197], [0.535, 10.212, 11.28], [4.098, 10.279, 9.249], [4.741, 8.423, 7.451], [3.219, 5.086, 11.526], [7.127, 9.504, 13.911], [5.104, 2.772, 8.553], [5.712, 8.388, 11.493], [5.697, 9.625, 5.374], [1.774, 3.389, 7.907], [9.116, 6.604, 12.299], [5.662, 4.224, 6.439], [6.452, 8.927, 15.273], [3.788, 7.325, 8.206], [6.225, 8.809, 9.968], [4.266, 4.436, 24.467], [7.766, 9.689, 24.485], [6.016, 1.772, 23.37], [7.766, 0.657, 23.093], [2.413, 7.274, 21.253], [3.099, 2.017, 16.927], [6.017, 8.394, 24.854], [4.267, 3.183, 22.882], [7.769, 8.438, 22.9], [2.844, 9.877, 20.305], [0.888, 8.952, 14.664], [6.014, 5.584, 24.9], [6.012, 0.338, 24.906], [7.296, 9.91, 18.495], [4.274, 1.892, 19.398], [2.621, 0.743, 18.694], [4.178, 8.35, 20.702], [10.215, 10.475, 15.062], [9.147, 9.646, 20.289], [4.266, 0.656, 23.085], [9.097, 0.43, 18.729], [0.816, 2.802, 20.659], [4.265, 9.691, 24.482], [0.765, 0.657, 23.086], [0.766, 4.438, 24.472], [7.942, 3.221, 20.757], [4.268, 8.436, 22.899], [2.2, 7.759, 17.654], [7.764, 4.436, 24.471], [2.554, 1.919, 21.332], [2.516, 0.34, 24.903], [9.668, 0.038, 16.94], [2.99, 5.111, 16.075], [5.731, 9.725, 20.653], [2.517, 7.026, 23.379], [9.512, 3.144, 24.846], [4.731, 3.043, 14.69], [10.381, 4.536, 14.179], [3.984, 3.33, 20.786], [0.927, 5.949, 20.304], [9.519, 8.397, 24.856], [3.021, 4.119, 17.823], [10.383, 1.908, 14.727], [9.504, 1.985, 21.278], [7.766, 5.912, 23.087], [9.515, 1.775, 23.374], [5.455, 6.256, 16.321], [9.517, 7.028, 23.38], [2.518, 5.585, 24.9], [1.893, 2.801, 18.909], [4.151, 0.603, 14.99], [9.715, 7.115, 21.214], [0.586, 0.769, 19.51], [2.517, 3.145, 24.838], [0.761, 3.184, 22.888], [9.517, 0.34, 24.907], [2.516, 1.774, 23.369], [7.765, 3.185, 22.885], [5.86, 7.161, 21.237], [9.516, 5.585, 24.9], [0.767, 5.909, 23.086], [0.589, 3.874, 16.834], [0.766, 8.435, 22.898], [10.404, 2.469, 12.85], [0.766, 9.691, 24.481], [6.016, 7.027, 23.379], [6.014, 3.142, 24.839], [5.954, 0.74, 19.413], [2.453, 7.348, 12.598], [6.838, 7.209, 18.446], [4.267, 5.91, 23.082], [2.516, 8.397, 24.852], [1.999, 9.709, 17.578], [4.655, 10.399, 18.023], [4.229, 5.986, 13.919], [3.892, 7.797, 18.748], [10.08, 4.375, 20.265], [6.371, 5.068, 17.979], [8.532, 4.795, 16.389], [10.168, 4.903, 15.864], [4.942, 1.612, 12.843], [0.634, 0.615, 12.611], [2.016, 9.944, 10.701], [1.435, 3.142, 11.734], [0.392, 7.519, 13.222], [1.863, 5.737, 18.49], [4.356, 4.672, 19.322], [7.31, 4.828, 19.848], [4.67, 1.919, 15.998], [7.775, 1.944, 19.14], [0.24, 6.52, 16.05], [0.746, 7.831, 19.19], [0.753, 9.221, 20.778], [6.08, 2.3, 21.148], [5.0, 3.629, 17.17], [6.568, 3.021, 12.787], [7.64, 8.02, 20.387], [6.216, 1.473, 16.517], [5.604, 8.595, 17.136]]}, "structure_after_r2SCAN": {"cell_angstrom": [10.5, 10.5, 30.0], "elements": "Si O O O O O Si Si Si O O Si O O O O Si O Si O O Si Si O O O Si O O Si O O Si Si O Si O Si O O Si Si Si O O O O O Si O O O O O O O O O Si O O O Si O Si O Si O O O Si O Hf Hf Hf O O O O O O O O O O O O Hf Hf Hf O O Hf Hf Hf O Hf Hf O Hf Hf O O O O O Hf O O O Hf Hf O Hf O O O Hf O Hf O O O O O O O O Hf O O O O O O Hf Hf Hf O Hf O O O O O O O O O Ce O Tc Ce O O O Ce O O O Tc O O O Ce O O O Ce O Ce", "tags": "111000101110100101011000000101000111100011001001010100101011011010010101222211222112211111121122212121211122111121112212211112222212212122211122111111111111111111111111111", "positions_angstrom": [[9.509, 5.471, 11.245], [8.977, 5.401, 9.731], [3.434, 7.796, 9.726], [1.648, 9.165, 5.471], [3.771, 7.743, 5.093], [7.476, 1.032, 5.734], [7.769, 2.941, 11.686], [8.667, 5.42, 8.147], [4.082, 5.859, 15.432], [4.524, 2.415, 11.091], [7.019, 3.297, 10.281], [5.131, 8.196, 5.88], [8.76, 1.687, 11.815], [7.151, 5.95, 8.027], [3.136, 3.356, 7.036], [5.128, 6.758, 11.636], [9.757, 3.975, 6.125], [0.648, 5.466, 11.212], [4.71, 3.02, 7.008], [4.54, 9.296, 11.682], [1.925, 4.276, 9.24], [0.182, 9.459, 6.087], [2.316, 7.725, 5.789], [6.136, 0.165, 7.756], [9.752, 8.157, 5.75], [8.655, 4.036, 7.313], [6.038, 0.501, 6.197], [10.573, 8.665, 11.513], [9.465, 2.635, 5.32], [1.841, 4.378, 10.863], [4.958, 1.707, 6.07], [1.26, 6.576, 5.37], [10.224, 6.617, 5.935], [3.46, 9.286, 10.413], [3.6, 7.36, 15.915], [5.688, 2.412, 9.979], [6.694, 0.166, 13.625], [5.891, 5.716, 7.038], [1.317, 1.88, 8.338], [0.708, 3.971, 6.842], [5.752, 10.154, 9.216], [3.764, 6.179, 12.363], [0.189, 0.71, 8.497], [9.818, 6.382, 7.506], [6.98, 8.405, 12.429], [0.458, 9.828, 7.663], [9.933, 0.17, 5.371], [6.274, 0.863, 10.192], [9.016, 1.282, 6.088], [2.042, 3.62, 20.937], [6.062, 6.858, 5.864], [10.407, 0.396, 10.03], [9.345, 1.273, 7.708], [4.539, 5.926, 7.93], [8.972, 4.064, 11.943], [2.402, 7.455, 7.4], [8.895, 9.241, 14.012], [9.585, 5.311, 5.197], [0.606, 10.135, 11.278], [4.133, 10.245, 9.302], [4.741, 8.423, 7.451], [3.23, 4.968, 11.425], [7.291, 9.17, 13.829], [5.104, 2.772, 8.553], [5.788, 8.216, 11.405], [5.697, 9.625, 5.374], [1.774, 3.389, 7.907], [9.16, 6.577, 12.323], [5.662, 4.224, 6.439], [6.614, 8.44, 15.101], [3.788, 7.325, 8.206], [6.242, 8.722, 9.886], [4.154, 3.605, 24.352], [7.654, 8.858, 24.37], [5.904, 0.941, 23.255], [7.654, -0.174, 22.978], [2.332, 6.458, 21.147], [2.955, 1.249, 16.767], [5.905, 7.563, 24.74], [4.155, 2.352, 22.767], [7.657, 7.607, 22.785], [2.797, 9.059, 20.215], [1.028, 8.952, 14.537], [5.902, 4.752, 24.785], [5.9, -0.493, 24.791], [7.247, 9.31, 18.154], [4.199, 1.114, 19.262], [2.55, -0.091, 18.603], [4.112, 7.517, 20.562], [10.246, 10.408, 14.827], [9.08, 8.796, 19.988], [4.154, -0.175, 22.97], [9.045, -0.26, 18.522], [0.688, 1.965, 20.568], [4.153, 8.859, 24.367], [0.653, -0.174, 22.971], [0.654, 3.607, 24.358], [7.873, 2.453, 20.65], [4.156, 7.605, 22.784], [2.206, 6.854, 17.54], [7.652, 3.605, 24.356], [2.432, 1.061, 21.209], [2.404, -0.491, 24.788], [9.722, -0.179, 16.72], [2.968, 5.0, 16.272], [5.716, 8.874, 20.386], [2.405, 6.195, 23.264], [9.4, 2.313, 24.731], [4.622, 2.417, 14.633], [10.824, 4.41, 13.93], [3.816, 2.491, 20.686], [0.809, 5.129, 20.295], [9.407, 7.566, 24.741], [2.802, 3.394, 17.696], [10.197, 1.915, 14.613], [9.388, 1.134, 21.179], [7.654, 5.081, 22.972], [9.403, 0.944, 23.259], [5.54, 5.742, 16.164], [9.405, 6.196, 23.266], [2.406, 4.754, 24.785], [1.84, 2.033, 18.85], [4.328, -0.082, 14.902], [9.604, 6.298, 21.112], [0.506, -0.002, 19.416], [2.405, 2.314, 24.723], [0.649, 2.353, 22.774], [9.405, -0.492, 24.792], [2.404, 0.942, 23.254], [7.653, 2.353, 22.77], [5.76, 6.328, 21.12], [9.404, 4.754, 24.786], [0.655, 5.078, 22.971], [0.856, 3.31, 16.569], [0.654, 7.604, 22.784], [10.368, 2.438, 12.73], [0.654, 8.86, 24.366], [5.904, 6.196, 23.264], [5.902, 2.311, 24.724], [5.901, 0.022, 19.261], [2.587, 7.249, 12.56], [6.83, 6.584, 18.397], [4.155, 5.078, 22.967], [2.404, 7.566, 24.738], [1.909, 8.817, 17.622], [4.532, 9.607, 17.936], [4.153, 5.587, 13.847], [3.925, 6.845, 18.65], [9.925, 3.542, 20.212], [5.915, 4.582, 18.106], [8.823, 4.28, 15.974], [10.464, 4.444, 15.644], [5.157, 1.25, 12.75], [0.512, 0.505, 12.644], [2.176, 10.033, 10.91], [1.393, 3.011, 11.573], [0.498, 7.453, 13.183], [1.716, 4.923, 18.506], [4.128, 3.908, 19.285], [7.155, 4.029, 19.725], [4.567, 1.263, 15.949], [7.745, 1.194, 19.056], [0.428, 6.051, 16.151], [0.709, 6.995, 19.115], [0.676, 8.415, 20.614], [6.0, 1.449, 21.018], [4.719, 3.087, 17.018], [6.618, 2.813, 12.785], [7.585, 7.234, 20.328], [6.039, 0.936, 16.75], [5.669, 8.047, 16.958]]}, "run_times": ["melt and quench of 2 cells with the learned potential PET-MAD, 64 runs (171 atoms): 2,659 to 7,281 s each on 4 vCPUs (AMD EPYC, Intel Xeon).", "r²SCAN relaxation, 127 runs (171 atoms): 703 to 15,956 s each on 16 vCPUs (AMD EPYC, Intel Xeon).", "HSE06 single point, 4 runs (171 atoms): 905 to 3,491 s each on 16 vCPUs (AMD EPYC, Intel Xeon).", "r²SCAN relaxation, with no result as it passed its time limit: 21,604 s on 16 vCPUs (AMD EPYC)."]}